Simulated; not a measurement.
{"capacitor": "A film of polar (Pca2₁) Hf₀.₅Zr₀.₅O₂ (001), 8 cation planes thick, at the polar bulk's lattice, between Nb(001) electrodes", "model": "It's a periodic stack at 0 K, which starts as one domain with abrupt, coherent interfaces, though the search may move their outermost anions. One slab of the electrode joins the film's top to the next image's bottom, which shorts the capacitor. The cell's area is 52.8 Å², each plane has 4 of the film's cations, and the electrodes are strained onto it. The alloy is one ordered arrangement, with the same composition in every layer, so its gap can differ from a random alloy's. Unless a change is named, the film starts stoichiometric, with each face ending in half of a plane of O, one for each outermost cation. Polarisation is counted from the cubic fluorite's, with every O kept between its two planes of cations.", "method": "Plane-wave PAW DFT in VASP 6.6.1 at 520 eV, with 4 irreducible k-points, Gaussian smearing of 0.15 eV and no spin. For each face the learned potential PET-MAD proposed structures, from a basin-hopping search of the registry and the outermost atoms' places, at one orientation of the electrode. Where it found several low ones, they were ranked by three DFT steps each, in a film of 6 cation planes whose middle was held as in the bulk. The whole stack's atoms and its third cell vector were then relaxed in r²SCAN+rVV10, with PET-MAD proposing the steps. Every other method is a single point on that structure. A barrier is the distance from the Fermi level to the film's band edge, extrapolated to its outermost cations along the straight line of the electrostatic potential at its middle's atoms, whose slope is the field. In a polar (001) fluorite that line is fitted with a tail from each face, which falls to 31% a plane, so its field is the one that the middle would have without the faces' distortions. r²SCAN+rVV10's edges are those of a crystal that repeats the film's middle, on a Γ-centred mesh and without spin–orbit coupling. Each other method's edges are those, moved by its difference from r²SCAN+rVV10 in the bulk. r²SCAN+rVV10, PBEsol, LDA and RPBE, whose gaps are too small, are each self-consistent in the whole stack, as is TASK, whose gap is wider. The values with HSE06's edges keep r²SCAN+rVV10's potential and Fermi level in the stack. The polarisation is the Berry phase of the crystal that repeats the middle, and the displacement field adds the electrons' response to the film's field, by PBEsol's optical permittivity. A layer's offset is null where it lacks a fifth or more of the bulk's anions. A contact is a pair within 1.2 times the sum of its covalent radii, and isn't a bond where anions lie between two metals.", "known_errors": "These ideal interfaces miss our marks against measured ones, which are rough, oxidised and full of defects. Our 52 barriers with HSE06's edges are a mean of 0.6 eV (28%) off, counting three that we couldn't calculate as wholly wrong, and their changes between electrodes 0.47 eV (94%), with 71% of signs right. In GaN the Fermi level always came out too near the valence band, by up to 1.2 eV. In our own tests, HSE06 in the whole stack differed from its edges alone by a mean of 0.15 eV, and by up to 0.7 (25%). An electrode twice as thick moved two stacks' barriers by up to 0.07 eV (3%), and Quantum ESPRESSO matched VASP's PBEsol barriers to a mean of 0.01 eV (under 1%). The barriers' changes on switching also miss our mark. Eight are a mean of 0.7 eV (130%) from measured ones, which is worse than guessing no change. SrRuO₃'s screening length on BaTiO₃ is 2.1 and 3.4 times two measured ones. An electrode twice as thick moved two stacks' changes by 0.05 eV (14 and 10%). Faces of nearly the same energy can have very different barriers, and the search can miss a lower one. Between HfO₂, Hf₀.₅Zr₀.₅O₂ and ZrO₂ on one electrode, beyond the usual shift between those films, 30% of the barriers differed by over 0.25 eV (14% of their mean), and the worst by 2.5 eV, which can reverse the change on switching. So such a difference may come from the face that was found, and not from the film or electrode.", "numerical_checks": "The relaxation took 14 DFT points, and left a largest force of 0.029 eV/Å. With the faces' tails fitted, r²SCAN+rVV10's voltage across the film, as the top's barrier less the bottom's, is -0.33 V, where a plain line gives -0.44. A single point with spin ended with no moment over 0.05 µB. A finer k-mesh moves PBEsol's barriers by up to 0.004 eV (0.1% of its gap), and the voltage across the film from -0.265 to -0.267 V (by 1%).", "the_film's_bulk": {"lattice": "stress-free", "atoms_in_its_cell": 12, "that_cell's_r²SCAN+rVV10_edges_A": [5.245, 5.035, 5.057], "angles_deg": [90.0, 90.0, 90.0], "gaps_eV": {"r²SCAN+rVV10": 4.59, "PBEsol": 4.03, "LDA": 3.97, "RPBE": 4.14, "TASK": 5.33, "HSE06": 5.75}, "the_polar_phase's_r²SCAN+rVV10_polarisation_across_the_film_uC_per_cm2": 54.7, "its_PBEsol_optical_permittivity": 5.22}, "the_electrodes": {"crystal": "bcc Nb", "face": "Nb(001)", "r²SCAN+rVV10_bulk_a_b_c_A": [3.295, 3.295, 3.295], "principal_strains_to_fit_the_film_percent": [0.7, -3.4], "atomic_planes": 6, "atoms_in_its_first_plane": {"Nb": 5}}, "on_switching": {"about": "The downward state is the upward one inverted. Each polarity has its own lowest interfaces, so these include any change in their bonding or registry, which a real electrode may not follow. The effective screening length is ε₀ times the barrier's change over the displacement field's, and is negative where that bonding outweighs the imperfect screening.", "either_electrode": {"electron_barrier_with_the_polarisation_pointing_away_less_towards_it_eV": {"r²SCAN+rVV10": 0.33, "PBEsol": 0.26, "LDA": 0.26, "RPBE": 0.28, "TASK": 0.35, "the_methods_agree_in_sign": "yes", "PBEsol_on_a_finer_k-mesh": 0.27}, "r²SCAN+rVV10_effective_screening_length_A": 0.029}}, "polarised_upwards": {"outcome": "It stays polar, with 94% of the bulk's polarisation across its middle.", "between_the_outermost_cation_planes_A": 17.64, "barriers_at_the_bottom_and_top_eV": {"HSE06's edges on r²SCAN+rVV10's line-up": {"for_electrons": [1.81, 1.49], "for_holes": [3.95, 4.28]}, "r²SCAN+rVV10": {"for_electrons": [1.39, 1.06], "for_holes": [3.22, 3.54]}, "PBEsol": {"for_electrons": [1.16, 0.89], "for_holes": [2.88, 3.14]}, "LDA": {"for_electrons": [1.11, 0.85], "for_holes": [2.88, 3.14]}, "RPBE": {"for_electrons": [1.22, 0.94], "for_holes": [2.93, 3.21]}, "TASK": {"for_electrons": [1.65, 1.31], "for_holes": [3.68, 4.03]}, "PBEsol_on_a_finer_k-mesh": {"for_electrons": [1.16, 0.89], "for_holes": [2.88, 3.15]}}, "upward_field_in_the_film_MV_per_cm": {"r²SCAN+rVV10": -1.9, "PBEsol": -1.5, "LDA": -1.5, "RPBE": -1.6, "TASK": -2.0}, "r²SCAN+rVV10_in_the_middle": {"upward_polarisation_of_its_structure_at_no_field_uC_per_cm2": 51.3, "upward_displacement_field_uC_per_cm2": 50.4, "strain_across_the_film_percent": 0.0}, "r²SCAN+rVV10_cation_planes_from_the_bottom": {"height_A": [0.0, 2.5, 5.04, 7.57, 10.1, 12.62, 15.16, 17.64], "cations'_offset_above_their_layer's_anions_A": [null, 0.26, 0.27, 0.27, 0.28, 0.28, 0.28, null], "that_offset_in_the_bulk_A": [0.29, 0.29, 0.29, 0.29, 0.29, 0.29, 0.29, 0.29], "states_at_the_Fermi_level_per_eV_and_cation": [0.13, 0.0083, 0.00054, 5.3e-05, 0.00011, 0.0014, 0.017, 0.28], "cations'_mean_Bader_charge_e": [2.44, 2.67, 2.67, 2.67, 2.67, 2.67, 2.66, 2.15]}, "r²SCAN+rVV10_interfaces": {"bottom": {"outermost_cations_to_the_electrode's_first_plane_A": 2.76, "that_plane's_buckling_A": 0.17, "outermost_non-metals'_heights_beyond_those_cations_A": {"O": [1.2, 1.24, 1.32, 1.33]}, "contacts_from_the_film_to_the_electrode": [{"pair": "O–Nb", "per_nm2": 15.1, "shortest_and_mean_A": [2.06, 2.16]}, {"pair": "Zr–Nb", "per_nm2": 11.4, "shortest_and_mean_A": [2.88, 3.43]}, {"pair": "Hf–Nb", "per_nm2": 11.4, "shortest_and_mean_A": [3.17, 3.63]}], "Bader_charge_of_the_electrode's_nearer_half_e_per_nm2": 3.83, "outermost_non-metals'_mean_Bader_charges_e": {"O": -1.34}, "search": "PET-MAD relaxed 192 structures, and DFT tried 4. In J/m² over the chosen one they had 0.00, 0.02, 0.12, 0.12 in r²SCAN+rVV10, roughly, and 0.00, 0.05, 0.11, 0.13 on PET-MAD."}, "top": {"outermost_cations_to_the_electrode's_first_plane_A": 2.36, "that_plane's_buckling_A": 0.14, "outermost_non-metals'_heights_beyond_those_cations_A": {"O": [0.64, 0.69, 0.81, 0.91]}, "contacts_from_the_film_to_the_electrode": [{"pair": "O–Nb", "per_nm2": 15.1, "shortest_and_mean_A": [2.08, 2.24]}, {"pair": "Hf–Nb", "per_nm2": 13.3, "shortest_and_mean_A": [2.82, 3.37]}, {"pair": "Zr–Nb", "per_nm2": 17.0, "shortest_and_mean_A": [2.9, 3.5]}], "Bader_charge_of_the_electrode's_nearer_half_e_per_nm2": 2.23, "outermost_non-metals'_mean_Bader_charges_e": {"O": -1.35}, "search": "PET-MAD relaxed 192 structures, and DFT tried 4. In J/m² over the chosen one they had 0.17, 0.00, 0.08, 0.07 in r²SCAN+rVV10, roughly, and -0.02, 0.00, 0.01, 0.01 on PET-MAD."}}, "r²SCAN+rVV10_structure": {"formula": "O64Zr16Hf16Nb30", "cell_A": [[5.247, 5.035, 0.0], [-5.244, 5.035, 0.0], [0.814, -1.274, 31.144]], "only_these_atoms_are_printed": "those from 0.7 Å inside the outermost cations' planes to 3.7 Å outside", "atoms_x_y_z_A": "Nb 0.68 7.19 -2.82; Nb 2.45 2.91 -2.80; Nb -0.49 3.51 -2.76; Nb 3.37 5.77 -2.75; Nb -3.16 4.92 -2.65; O 3.48 4.19 -1.33; O 0.95 8.67 -1.32; O 0.90 3.58 -1.24; O -1.73 4.23 -1.20; Zr -2.73 2.66 -0.07; Hf 5.06 4.95 -0.02; Hf -0.11 4.96 0.03; Zr 2.46 2.66 0.06; O 0.80 6.65 0.69; Hf -0.05 7.43 17.25; Hf 0.19 2.70 17.72; Zr 2.72 5.06 17.76; Zr -2.45 4.86 17.83; O 1.80 6.93 18.28; O -0.74 0.98 18.33; O -3.39 6.66 18.45; O -0.68 5.97 18.55; Nb -4.56 5.43 19.91; Nb 3.19 6.85 19.99; Nb 2.27 3.12 20.01; Nb -0.48 4.54 20.05; Nb 0.35 7.46 20.05"}}, "run_times": ["r²SCAN+rVV10 relaxation of the film's bulk crystal in VASP (12 atoms): 974 s on 32 vCPUs (AMD EPYC).", "r²SCAN+rVV10, PBEsol, LDA, RPBE, TASK band edges of the film's bulk crystal in VASP (12 atoms): 110 s on 32 vCPUs (AMD EPYC).", "HSE06 band edges of the film's bulk crystal in VASP (12 atoms): 2,856 s on 32 vCPUs (AMD EPYC).", "r²SCAN+rVV10 Berry phases and PBEsol optical permittivity of the film's bulk crystal in VASP (12 atoms): 1,084 s on 32 vCPUs (AMD EPYC).", "r²SCAN+rVV10 relaxation of an electrode's bulk crystal in VASP (2 atoms): 360 s on 16 vCPUs (AMD EPYC).", "search for an interface's structure with the learned potential PET-MAD, 2 runs (78 atoms): 436 to 581 s each on 32 vCPUs (AMD EPYC).", "first relaxation of a capacitor with the learned potential PET-MAD, 8 runs (102 to 126 atoms): 15 to 28 s each on 8 vCPUs (AMD EPYC, Intel Xeon).", "r²SCAN+rVV10 relaxation of a capacitor in VASP, with steps from PET-MAD, 9 runs (102 to 126 atoms): 1,547 to 8,779 s each on 32 vCPUs (AMD EPYC, Intel Xeon).", "r²SCAN+rVV10 single point of a capacitor in VASP, with Bader charges by critic2 (126 atoms): 1,262 s on 32 vCPUs (AMD EPYC).", "PBEsol, LDA, RPBE single points of a capacitor in VASP (126 atoms): 1,124 s on 32 vCPUs (Intel Xeon).", "PBEsol single point of a capacitor in VASP (126 atoms): 986 s on 32 vCPUs (Intel Xeon).", "r²SCAN+rVV10 single point of a capacitor with spin in VASP (126 atoms): 3,220 s on 32 vCPUs (Intel Xeon).", "TASK single point of a capacitor in VASP (126 atoms): 1,068 s on 32 vCPUs (Intel Xeon).", "r²SCAN+rVV10 band edges and Berry phase of a crystal that repeats the film's middle in VASP (12 atoms): 88 s on 32 vCPUs (Intel Xeon)."]}